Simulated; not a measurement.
{"formula": "C19H15NO2S", "space_group": "P-1", "property": "band gap", "method": {"name": "HSE06, without phonons or spin–orbit coupling, but for the values that name the coupling", "program": "dft", "known_error": ""}, "notes": ["Coordinates of k are in the reciprocal axes of the conventional cell."], "structure": {"cell": {"a": 8.08, "b": 9.077, "c": 11.294, "alpha": 66.39, "beta": 76.45, "gamma": 84.24}, "sites": [["C", "2i", -0.0044, 0.3337, 0.435], ["C", "2i", 0.0276, 0.3717, 0.2066], ["C", "2i", 0.0714, 0.6717, 0.666], ["C", "2i", 0.1028, 0.196, 0.7584], ["C", "2i", 0.1326, 0.1972, 0.8725], ["C", "2i", 0.1619, 0.3836, 0.4091], ["C", "2i", 0.1537, 0.0625, 0.7235], ["C", "2i", 0.1948, 0.4208, 0.1789], ["C", "2i", 0.2133, 0.0655, 0.9583], ["C", "2i", 0.2413, 0.0646, 0.0768], ["C", "2i", 0.2338, 0.9335, 0.8035], ["C", "2i", 0.2595, 0.4263, 0.2811], ["C", "2i", 0.266, 0.9301, 0.9226], ["C", "2i", 0.3296, 1.0009, 0.3599], ["C", "2i", 0.317, 0.9326, 0.1588], ["C", "2i", 0.3575, 0.8941, 0.2858], ["C", "2i", 0.3481, 0.7971, 0.0051], ["C", "2i", 0.3708, 0.801, 0.1204], ["C", "2i", 0.4304, 0.7458, 0.3218], ["H", "2i", 0.0255, 0.6342, 0.8711], ["H", "2i", 0.0827, 0.7015, 0.466], ["H", "2i", 0.0378, 0.2976, 0.6961], ["H", "2i", 0.0931, 0.2995, 0.8995], ["H", "2i", 0.129, 0.0621, 0.6333], ["H", "2i", 0.2019, 0.7083, 0.6451], ["H", "2i", 0.1953, 0.0355, 0.3799], ["H", "2i", 0.2017, 0.1671, 0.1032], ["H", "2i", 0.2167, 0.3874, 0.4867], ["H", "2i", 0.2747, 0.4509, 0.0811], ["H", "2i", 0.2743, 0.8309, 0.7771], ["H", "2i", 0.3706, 0.9429, 0.4537], ["H", "2i", 0.4014, 0.1123, 0.3021], ["H", "2i", 0.3932, 0.6986, 0.9749], ["H", "2i", 0.4793, 0.6748, 0.4089], ["O", "2i", 0.4377, 0.5181, 0.8711], ["O", "2i", 0.4678, 0.5792, 0.6315], ["N", "2i", 0.4458, 0.6877, 0.2212], ["S", "2i", 0.4678, 0.4935, 0.2494]], "relaxed_in": "r²SCAN+rVV10", "starting_structure": "a measured one from the Crystallography Open Database"}, "values": {"band_gap_eV": 2.93, "gap_type": "direct", "valence_top_at": "zone-boundary point k = (0.5, 0.5, 0)", "conduction_bottom_at": "zone-boundary point k = (0.5, 0.5, 0)", "least_direct_gap_eV": 2.93, "band_gap_with_spin_orbit_eV": 2.93}, "ground_state": {"method": "r²SCAN+rVV10", "program": "dft", "energy_above_hull_meV_per_atom": 204, "band_gap_eV": 2.32, "magnetic_order": "none"}, "notes_on_the_results": {"notes": ["The conduction bands are as low at a point near k = (−0.37, 0.46, 0.22), to within 0.01 eV.", "Spin–orbit coupling doesn't change the gap in r²SCAN on this structure, and so is taken not to change HSE06's.", "The remaining notes are on the crystal's structure and ground state.", "Its volume ends 6% smaller than in the measured structure from which it began. The calculation leaves out thermal and zero-point expansion."]}, "run_times": {"this_property": ["HSE06 single point with band energies (76 atoms, 12 k-points, bands at 5 k-points): 33 s on 32 vCPUs (Intel Xeon).", "r²SCAN single point, 2 runs (76 atoms): 6 s (18 k-points) and 31 s (60 k-points) on 16 vCPUs.", "r²SCAN single point with band energies, 3 runs (76 atoms, 18 k-points): from 10 s (bands at 15 k-points) to 51 s (bands at 77 k-points) on 16 vCPUs, summing to 79 s.", "r²SCAN+SOC single point with band energies (76 atoms, 18 k-points, with a search for the band edges over many further k-points): 29 s on 16 vCPUs (AMD EPYC).", "Together these used 56 vCPU-minutes.", "Of these, the runs added for a study of the band edges with spin–orbit coupling (methods run: r²SCAN, r²SCAN+SOC) used 39 vCPU-minutes.", "A calculation may also rest on runs that weren't added for it."]}}